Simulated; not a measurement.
{"property": "capture of carriers at a defect's level", "host": "monoclinic HfO₂", "formula": "HfO2", "space_group": "P2_1/c", "defect": "N on a site of O next to Zr on a site of Hf", "symbol": "N_O–Zr_Hf", "level": "(+3/+2)", "lies_on": "site 2 of O's 2 kinds (3 Hf at a mean 2.08 Å in the crystal)", "method": "Every value is calculated by DFT, and not measured, in our plane-wave PAW DFT code. Each is under its method's name: the screened hybrid HSE06; DD-r²SCAN, which is r²SCAN with a share of 1/ε∞ = 0.22 of unscreened exact exchange; the middle-range hybrid HISS; or plain r²SCAN, whose gap is too narrow. The cell has 144 sites, on r²SCAN's lattice, with one mean-value k-point and smooth cutoffs centred on 510 eV (HSE06 and HISS) and 540 eV (DD-r²SCAN and r²SCAN). Each charge's start came from a search of many sites, shapes and spins in r²SCAN and HSE06, on an earlier build. HSE06 relaxed those starts. To find two states that a downhill path joins, one charge's structure is then given the other charge and relaxed. Each method relaxed both states at those spins, and followed each along the line through the minima, with closed shells kept unpolarised. Lower electronic states were searched for at both minima's structures, and not at the other points. The points take a looser SCF tolerance than the default, which moved a test's energy by under 0.2 meV. Where the carrier leaves its orbital on the defect, the difference of the two curves is extended as a straight line. Levels have Kumagai and Oba's correction (Phys. Rev. B 89, 195205), and count from that method's own band edges. The ions beyond the cell are added, as a second vibration that a point charge displaces, to the relaxation energies, Huang–Rhys factors, light, barriers and cross-sections. Cross-sections follow Alkauskas, Yan and Van de Walle (Phys. Rev. B 90, 075202), on each method's anharmonic curves. All take HSE06's electron–phonon coupling with the bands within 26 meV of the edge, uncorrected for the cell's charge, and a point charge's Sommerfeld factor at HSE06's harmonic mean mass. That analysis is by our own code. There is no spin–orbit coupling, dispersion term, vibrational entropy or narrowing of the gap by vibrations.", "lab_check": {"result": "This kind missed most of the marks that were set before it was compared with measurements. Only its levels passed. The figures are HSE06's, mostly for Si, Ge and GaN, and no gate oxide or silicon nitride was checked.", "levels": "Passed in HSE06 and DD-r²SCAN, and missed in the other two. 55 of 57 were found, and missed by 0.13 eV on average (10% of the gap), and by up to 0.67. DD-r²SCAN's missed by 0.13, HISS's by 0.18 and r²SCAN's by 0.28. Differences within a host missed by 0.14 eV, which is 90% of their mean size, though those over 0.2 eV had the right sign in 93% of pairs. The only three in oxides (Ga₂O₃ and ZnO) were all about 0.4 eV too shallow (34 to 71% of their depth). HSE06's gaps of GaN and AlN are 8% too narrow, and the other hybrids' 5 to 16% too wide. Oxides' gaps may be further off.", "relaxation_energies": "Missed. 20 were too large by 0.17 eV on average (53% of the measured mean), as an offset and not a factor, and the other hybrids' were larger still. In GaN about 0.07 eV of that comes from how the measured ones are defined. Changes within a host were good to 28%, and those over 0.1 eV had the right sign in 96% of pairs. Ten phonon energies were 37% too low, largely as they leave out the ions beyond the cell.", "light": "Missed. All 16 energies were too low, by 0.45 eV on average (17%; DD-r²SCAN's missed by 12% and HISS's by 11%) and by up to 1.3 in ZnO, though changes over 0.2 eV within a host all had the right sign. Ten widths in GaN were within 11% on average, but their order was unreliable.", "cross_sections": "Missed badly. 30 of 44 got a value. The 16 that release under three times their relaxation energy were off by a median factor of 10, and by up to 10⁵. The other 14 were off by a median factor of about 6,000, and by up to 10¹⁰ or more, nearly all too low, as were all 7 at attractive centres.", "barriers": "Missed. The cross-sections' own had a value for only 11, which missed by 0.02 eV on average, or as much as their size. Of the 16 classical barriers on the curves, 8 were under 0.1 eV, and the rest were 0.12 to 2.3 eV. So a high barrier or a small cross-section here doesn't show that the real capture is slow."}, "known_error": "A random sample, of 69 levels of 25 defects, was repeated in HSE06 in a cell about twice as large, at one k-point. In gaps over 2 eV the levels moved by 0.3% of the gap on average, the relaxation energies by 1.5% of their mean and the barriers by 5% of theirs. In narrower gaps those were 1.3%, 7% and 27%, the last mostly in a few cases. Cross-sections typically moved under twofold, but at worst by over 10⁵ (in Ge). By the later, fuller set of those repeats, about one in nine distances between the minima, and one in seven Huang–Rhys factors, moved by 10% or more. Searching 26 crossings in all coordinates changed their barriers by about 20% of their mean, and lowered 5 by over 0.1 eV. In a small cell, VASP's HSE06 repeated 172 sums of the two relaxation energies to 0.3% of their mean in the wider gaps, and to 0.5% in the narrower. In one more it ended in another electronic state, and was 55% higher. A barrier that rests on an extended curve is rough. Searching 61 defects again, with three times the random moves, found a lower state at 7 of their 183 stable charges (4%).", "definitions": "Q is the mass-weighted distance along the straight line from the higher charge's minimum (x = 0) to the lower's (x = 1). A charge's relaxation energy is its energy at the other's structure above its own minimum. Its phonon energy is from the cell's curvature along Q about that minimum, and its Huang–Rhys factor counts the phonons in its relaxation. A barrier on the curves is the least classical energy at which the two states meet, with the carrier at its band's edge. Tunnelling or a crossing off the line can make a real activation energy far lower, and a repulsive centre's field adds to it. Marcus's is (released − λ)²/4λ, for the mean relaxation energy λ, where the two are within twofold. A capture is inverted if it releases more than the final charge's relaxation energy. Light's energies are vertical ones, between the level and that band's edge. They're given where they lie in the gap and both charges keep the carrier on the defect, and don't show that it glows. A width is at half height, for a Gaussian. It takes one vibration along the line for all those in the cell, and so is narrower than they would give wherever soft and stiff ones both take part. A cross-section is for direct capture by many phonons alone, into one final structure, and is the coefficient over √(3kT/m), with the density-of-states mass. It leaves out capture through excited or hydrogen-like states, other vibrations, Auger capture and light, so a real one can be far larger. The carrier is taken to be in its band, though many oxides trap holes by themselves. A host's atom between the sites, with an empty site beside it, has sometimes just swung aside by about 1 Å, with its bonds whole. A small v is a vacancy.", "notes_with_values_in_HSE06_unless_they_name_another_method": ["In this host HSE06 traps a hole with no defect, about 0.11 eV from its band's edge. So a defect binds one only by as much as its level is deeper than that.", "Some of these results are doubtful; see the notes after them."], "band_gap_eV": {"HSE06": 5.72, "DD-r²SCAN": 6.58, "HISS": 6.58, "r²SCAN": 4.59}, "level_above_valence_band_eV": {"HSE06": 0.44, "DD-r²SCAN": 0.66, "HISS": 0.75, "r²SCAN": -0.19}, "distance_between_the_minima_u½Å": {"HSE06": 2.84, "DD-r²SCAN": 2.86, "HISS": 2.93, "r²SCAN": 2.64}, "longest_move_of_an_atom_Å": {"HSE06": 0.22, "DD-r²SCAN": 0.23, "HISS": 0.23, "r²SCAN": 0.2}, "part_of_each_relaxation_energy_from_ions_beyond_the_cell_eV": 0.28, "states": [{"charge": 3, "net_spin_μB": 0, "structure_in_HSE06": "One N lies 0.96 Å from a 3-fold site of O, with 1 O at 1.25 Å, 1 Zr at 2.23 Å and 1 Hf at 2.28 Å. One Zr lies on a 7-fold site of Hf, with 6 O at 2.00 to 2.49 Å and 1 N at 2.23 Å. Those two atoms are 2.23 Å apart.", "relaxation_energy_eV": {"HSE06": 1.18, "DD-r²SCAN": 1.25, "HISS": 1.43, "r²SCAN": 0.79}, "phonon_energy_meV": {"HSE06": 32, "DD-r²SCAN": 33, "HISS": 34, "r²SCAN": 29}, "Huang_Rhys_factor": {"HSE06": 31.0, "DD-r²SCAN": 33.0, "HISS": 37.0, "r²SCAN": 21.0}}, {"charge": 2, "net_spin_μB": 1, "structure_in_HSE06": "One N lies 0.90 Å from a 3-fold site of O, with 1 O at 1.37 Å, 1 Zr at 2.15 Å and 1 Hf at 2.24 Å. One Zr lies on a 7-fold site of Hf, with 6 O at 2.04 to 2.28 Å and 1 N at 2.15 Å. Those two atoms are 2.15 Å apart.", "relaxation_energy_eV": {"HSE06": 1.41, "DD-r²SCAN": 1.46, "HISS": 1.58, "r²SCAN": 1.15}, "phonon_energy_meV": {"HSE06": 34, "DD-r²SCAN": 35, "HISS": 36, "r²SCAN": 32}, "Huang_Rhys_factor": {"HSE06": 36.0, "DD-r²SCAN": 37.0, "HISS": 40.0, "r²SCAN": 31.0}}], "electron_capture": {"reaction": "N_O–Zr_Hf(+3) + e⁻ → N_O–Zr_Hf(+2)", "centre": "attractive", "energy_released_eV": {"HSE06": 5.28, "DD-r²SCAN": 5.92, "HISS": 5.83, "r²SCAN": 4.77}, "barrier_on_the_curves_eV": {"HSE06": "over 2.5", "DD-r²SCAN": "over 2.5", "HISS": "over 2.5", "r²SCAN": "over 2.5"}, "Marcus's_barrier_eV": {"HSE06": "over 2.5", "DD-r²SCAN": "over 2.5", "HISS": "over 2.5", "r²SCAN": "over 2.5"}, "emitted_light_eV": {"HSE06": 3.87, "DD-r²SCAN": 4.45, "HISS": 4.25, "r²SCAN": 3.62}, "its_width_at_0_K_eV": {"HSE06": 0.59, "DD-r²SCAN": 0.6, "HISS": 0.62, "r²SCAN": 0.55}, "doubts_on_the_cross_section": "In HSE06 the capture releases over three times its relaxation energy, where one vibration gives far too little, and other routes usually take over. An attractive centre often captures much faster through its hydrogen-like states.", "direct_multiphonon_cross_section_at_300_K_cm²": {"HSE06": "under 1e-24", "DD-r²SCAN": "under 1e-24", "HISS": "under 1e-24", "r²SCAN": "under 1e-24"}, "in_HSE06": {"coupling_eV_per_u½Å": 0.018, "coupling_taken_at": "N_O–Zr_Hf(+3)", "Sommerfeld_factor_at_300_K": 31.0}}, "hole_capture": {"reaction": "N_O–Zr_Hf(+2) + h⁺ → N_O–Zr_Hf(+3)", "centre": "repulsive", "energy_released_eV": {"HSE06": 0.44, "DD-r²SCAN": 0.66, "HISS": 0.75, "r²SCAN": -0.19}, "barrier_on_the_curves_eV": {"DD-r²SCAN": 0.08, "HISS": 0.09}, "Marcus's_barrier_eV": {"HSE06": 0.14, "DD-r²SCAN": 0.09, "HISS": 0.1, "r²SCAN": 0.35}, "absorbed_light_that_frees_the_carrier_eV": {"HSE06": 1.85, "DD-r²SCAN": 2.13, "HISS": 2.33, "r²SCAN": 0.97}, "doubts_on_the_cross_section": "A point charge overstates the repulsion of so heavy or weakly screened a carrier.", "direct_multiphonon_cross_section_at_300_K_cm²": {"HSE06": 2e-21, "DD-r²SCAN": 1.6e-20, "HISS": 1.1e-20, "r²SCAN": "under 1e-24"}, "its_range_among_the_hybrids_in_decades": 0.9, "in_HSE06": {"coupling_eV_per_u½Å": 0.043, "coupling_taken_at": "N_O–Zr_Hf(+3)", "Sommerfeld_factor_at_300_K": 6.9e-06, "coefficient_at_300_K_cm³_per_s": 1.3e-14, "cross_section_cm²": {"150 K": 6.6e-24, "450 K": 3.2e-20}, "its_activation_energy_near_300_K_eV": 0.19}}, "agreement_between_methods": {"the_level_lies": {"in the gap's lower half": "HSE06, DD-r²SCAN and HISS", "outside the gap": "r²SCAN"}, "the_lower_barrier_on_the_curves_is": {"the hole's": "HSE06, DD-r²SCAN, HISS and r²SCAN"}, "the_electron's_capture_is": {"inverted": "HSE06, DD-r²SCAN, HISS and r²SCAN"}, "the_hole's_capture_is": {"not inverted": "HSE06, DD-r²SCAN, HISS and r²SCAN"}, "range_of_λ_among_the_hybrids_as_percent_of_its_mean": 15}, "atoms_in_HSE06": {"orbital_that_takes_the_carrier": "By Löwdin's projections at x = 0.5 and one k-point, which can make like atoms differ, it has 56% on N1 (mostly p), 17% on O1 (mostly p), 6% on O7 (mostly p) and 6% on O3 (mostly p), and 1% on the half of the atoms that is furthest from the defect.", "bonds_and_near_distances_that_change_most_Å_from_+3_to_+2": ["O1–Zr1 2.490 → 2.280", "N1–O1 1.249 → 1.371", "Hf2–O1 2.386 → 2.266", "Hf4–O3 2.197 → 2.080", "Hf3–O1 2.365 → 2.275", "N1–Zr1 2.234 → 2.146"], "columns": "atom | place at x = 0, in Å from the defect's middle | move to x = 1, in Å | moments at x = 0 and 1, in μB | Bader charges likewise", "nearest_atoms": ["N1 | 0.73 -0.83 0.15 | -0.07 -0.02 -0.05 | 0.00 0.67 | -0.15 -0.50", "Zr1 | -0.73 0.83 -0.15 | 0.06 -0.02 0.01 | 0.00 0.02 | 2.66 2.66", "O1 | 0.61 -0.61 1.37 | -0.12 0.19 0.01 | 0.00 0.14 | -0.72 -0.90", "O2 | -1.27 2.16 -1.54 | 0.02 0.00 0.01 | 0.00 0.00 | -1.38 -1.39", "O3 | 1.16 1.53 0.17 | 0.00 0.17 0.02 | 0.00 0.03 | -1.31 -1.35", "O4 | -1.62 2.19 1.11 | -0.01 0.00 0.01 | 0.00 0.00 | -1.39 -1.40", "O5 | -2.00 -0.47 0.95 | -0.05 0.00 -0.03 | 0.00 0.00 | -1.41 -1.41", "O6 | -1.50 -0.41 -1.71 | -0.01 0.01 -0.01 | 0.00 0.00 | -1.41 -1.41", "Hf1 | 2.57 -2.02 -0.48 | -0.08 0.00 0.03 | 0.00 0.02 | 2.73 2.74", "O7 | 1.15 -3.34 0.22 | 0.07 -0.16 -0.04 | 0.00 0.03 | -1.31 -1.34", "O8 | 3.13 -0.49 0.89 | -0.03 0.01 0.00 | 0.00 0.01 | -1.39 -1.39", "Hf2 | 2.10 1.10 2.10 | -0.06 -0.01 -0.04 | 0.00 0.02 | 2.75 2.76", "Hf3 | -1.11 -1.66 2.61 | 0.07 0.04 -0.06 | 0.00 0.01 | 2.76 2.78", "Hf4 | 2.35 3.23 -0.56 | 0.00 0.01 0.01 | 0.00 0.00 | 2.79 2.78"]}, "curves_in_HSE06": {"columns": "x | Q in u½Å | the cell's energy in eV above its own minimum, of N_O–Zr_Hf(+3) | of N_O–Zr_Hf(+2). Brackets mark a point that the curve leaves out, as one charge's electrons are changing their state there or before it, and a dash one that wasn't obtained.", "points": ["-1.62 | -4.61 | 2.590 | 6.975", "-1.18 | -3.36 | 1.394 | 5.016", "-0.77 | -2.20 | 0.599 | 3.404", "-0.38 | -1.08 | 0.144 | 2.105", "0.00 | 0.00 | 0.000 | 1.123", "0.25 | 0.71 | 0.061 | 0.636", "0.50 | 1.42 | 0.240 | 0.284", "0.75 | 2.13 | 0.525 | 0.071", "1.00 | 2.84 | 0.898 | 0.000", "1.35 | 3.84 | 1.514 | 0.141", "1.72 | 4.90 | (2.220) | 0.599", "2.11 | 5.99 | (2.992) | 1.397", "2.52 | 7.15 | – | 2.592"]}, "host_crystal": {"primitive_cell_Å": ["5.1136 0.0000 -0.0068", "0.0000 5.1816 0.0000", "-0.8647 0.0000 5.2237"], "supercell_matrix": [[-1, 2, -1], [1, 2, 1], [2, -1, -1]], "nearest_image_Å": 12.4, "means_over_directions_in_r²SCAN": {"optical_permittivity": 4.55, "static_permittivity": 17.6, "mean_longitudinal_optical_phonon_meV": 83}, "masses_of_one_band_and_valley_in_HSE06": {"electron": {"density_of_states": 1.6, "harmonic_mean": 1.3}, "hole": {"density_of_states": 3.1, "harmonic_mean": 2.7}}}, "notes_on_the_results": {"notes_with_values_in_HSE06_unless_they_name_another_method": ["This N_O–Zr_Hf(+3) lies 0.74 eV above the lowest that was found at that charge, and so is metastable. The level between the two charges' lowest states is at 1.18 eV from the valence band's edge.", "N_O–Zr_Hf(+3) is never the lowest charge (a negative U), by at least 0.01 eV: +4 and +2 are equal at 1.19 eV from the valence band's edge.", "At its own structure N_O–Zr_Hf(+3) has a lower electronic state than the one whose values are given: by 0.26 eV in HSE06 (net spin 2 μB), 0.47 eV in DD-r²SCAN (net spin 2 μB), 0.44 eV in HISS (net spin 2 μB) and 0.20 eV in r²SCAN (net spin 2 μB).", "At the other charge's structure N_O–Zr_Hf(+3) has a lower electronic state than the one whose values are given: by 0.39 eV in HSE06 (net spin 2 μB), 0.58 eV in DD-r²SCAN (net spin 2 μB), 0.57 eV in HISS (net spin 2 μB) and 0.34 eV in r²SCAN (net spin 2 μB).", "In r²SCAN the level lies outside the gap, so one of the two charges would give up its carrier to a band.", "With no defect, this host traps two holes in HSE06 as an O–O bond, and this level is little deeper than that, if at all. "]}, "run_times": ["HSE06 relaxation and search for lower electronic states in our DFT code, 4 runs (144 atoms): 33 to 73 s each on one H100.", "HSE06 in our DFT code: both charges' relaxations, the points of both curves, and the searches for lower electronic states (144 atoms): 353 s on one H100.", "HSE06 relaxation of the perfect supercell, and band edges in the primitive cell, in our DFT code (144 atoms): 19 s on one H200.", "HSE06 electron–phonon couplings with the band edges in our DFT code (144 atoms): 76 s on one H100.", "DD-r²SCAN in our DFT code: both charges' relaxations, the points of both curves, and the searches for lower electronic states (144 atoms): 396 s on one H100.", "DD-r²SCAN relaxation of the perfect supercell, and band edges in the primitive cell, in our DFT code (144 atoms): 17 s on one H200.", "HISS in our DFT code: both charges' relaxations, the points of both curves, and the searches for lower electronic states (144 atoms): 437 s on one H100.", "HISS relaxation of the perfect supercell, and band edges in the primitive cell, in our DFT code (144 atoms): 49 s on one H200.", "r²SCAN in our DFT code: both charges' relaxations, the points of both curves, and the searches for lower electronic states (144 atoms): 1,889 s on 32 vCPUs (AMD EPYC 9755).", "r²SCAN relaxation of the perfect supercell, and band edges in the primitive cell, in our DFT code (144 atoms): 20 s on 32 vCPUs (AMD EPYC)."]}